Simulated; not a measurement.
{"property": "capture of carriers at a defect's level", "host": "wurtzite AlN", "formula": "AlN", "space_group": "P6_3mc", "defect": "Sc on a site of Al next to an interstitial N", "symbol": "Sc_Al–N_i", "level": "(0/-1)", "series": ["Capture at the levels of Sc_Al–N_i in wurtzite AlN", "Capture at the (0/-1) level of Sc_Al in wurtzite AlN, alone and with a neighbouring defect", "Capture at the (0/-1) level of N_i in wurtzite AlN, alone and with a neighbouring defect"], "method": "Every value is calculated by DFT, and not measured, in our plane-wave PAW DFT code. Each is under its method's name: the screened hybrid HSE06; DD-r²SCAN, which is r²SCAN with a share of 1/ε∞ = 0.236 of unscreened exact exchange; the middle-range hybrid HISS; or plain r²SCAN, whose gap is too narrow. The cell has 160 sites, on r²SCAN's lattice, with one mean-value k-point and smooth cutoffs centred on 480 eV (HSE06 and HISS) and 510 eV (DD-r²SCAN and r²SCAN). Each charge's start came from a search of many sites, shapes and spins in r²SCAN and HSE06, on an earlier build. HSE06 relaxed those starts. To find two states that a downhill path joins, one charge's structure is then given the other charge and relaxed. Each method relaxed both states at those spins, and followed each along the line through the minima, with closed shells kept unpolarised. Lower electronic states were searched for at both minima's structures, and not at the other points. The points take a looser SCF tolerance than the default, which moved a test's energy by under 0.2 meV. Where the carrier leaves its orbital on the defect, the difference of the two curves is extended as a straight line. Levels have Kumagai and Oba's correction (Phys. Rev. B 89, 195205), and count from that method's own band edges. The ions beyond the cell are added, as a second vibration that a point charge displaces, to the relaxation energies, Huang–Rhys factors, light, barriers and cross-sections. Cross-sections follow Alkauskas, Yan and Van de Walle (Phys. Rev. B 90, 075202), on each method's anharmonic curves. All take HSE06's electron–phonon coupling with the bands within 26 meV of the edge, uncorrected for the cell's charge, and a point charge's Sommerfeld factor at HSE06's harmonic mean mass. That analysis is by our own code. There is no spin–orbit coupling, dispersion term, vibrational entropy or narrowing of the gap by vibrations.", "lab_check": {"result": "This kind missed most of the marks that were set before it was compared with measurements. Only its levels passed. The figures are HSE06's, mostly for Si, Ge and GaN, and no gate oxide or silicon nitride was checked.", "levels": "Passed in HSE06 and DD-r²SCAN, and missed in the other two. 55 of 57 were found, and missed by 0.13 eV on average (10% of the gap), and by up to 0.67. DD-r²SCAN's missed by 0.13, HISS's by 0.18 and r²SCAN's by 0.28. Differences within a host missed by 0.14 eV, which is 90% of their mean size, though those over 0.2 eV had the right sign in 93% of pairs. The only three in oxides (Ga₂O₃ and ZnO) were all about 0.4 eV too shallow (34 to 71% of their depth). HSE06's gaps of GaN and AlN are 8% too narrow, and the other hybrids' 5 to 16% too wide. Oxides' gaps may be further off.", "relaxation_energies": "Missed. 20 were too large by 0.17 eV on average (53% of the measured mean), as an offset and not a factor, and the other hybrids' were larger still. In GaN about 0.07 eV of that comes from how the measured ones are defined. Changes within a host were good to 28%, and those over 0.1 eV had the right sign in 96% of pairs. Ten phonon energies were 37% too low, largely as they leave out the ions beyond the cell.", "light": "Missed. All 16 energies were too low, by 0.45 eV on average (17%; DD-r²SCAN's missed by 12% and HISS's by 11%) and by up to 1.3 in ZnO, though changes over 0.2 eV within a host all had the right sign. Ten widths in GaN were within 11% on average, but their order was unreliable.", "cross_sections": "Missed badly. 30 of 44 got a value. The 16 that release under three times their relaxation energy were off by a median factor of 10, and by up to 10⁵. The other 14 were off by a median factor of about 6,000, and by up to 10¹⁰ or more, nearly all too low, as were all 7 at attractive centres.", "barriers": "Missed. The cross-sections' own had a value for only 11, which missed by 0.02 eV on average, or as much as their size. Of the 16 classical barriers on the curves, 8 were under 0.1 eV, and the rest were 0.12 to 2.3 eV. So a high barrier or a small cross-section here doesn't show that the real capture is slow."}, "known_error": "A random sample, of 69 levels of 25 defects, was repeated in HSE06 in a cell about twice as large, at one k-point. In gaps over 2 eV the levels moved by 0.3% of the gap on average, the relaxation energies by 1.5% of their mean and the barriers by 5% of theirs. In narrower gaps those were 1.3%, 7% and 27%, the last mostly in a few cases. Cross-sections typically moved under twofold, but at worst by over 10⁵ (in Ge). By the later, fuller set of those repeats, about one in nine distances between the minima, and one in seven Huang–Rhys factors, moved by 10% or more. Searching 26 crossings in all coordinates changed their barriers by about 20% of their mean, and lowered 5 by over 0.1 eV. In a small cell, VASP's HSE06 repeated 172 sums of the two relaxation energies to 0.3% of their mean in the wider gaps, and to 0.5% in the narrower. In one more it ended in another electronic state, and was 55% higher. A barrier that rests on an extended curve is rough. Searching 61 defects again, with three times the random moves, found a lower state at 7 of their 183 stable charges (4%).", "definitions": "Q is the mass-weighted distance along the straight line from the higher charge's minimum (x = 0) to the lower's (x = 1). A charge's relaxation energy is its energy at the other's structure above its own minimum. Its phonon energy is from the cell's curvature along Q about that minimum, and its Huang–Rhys factor counts the phonons in its relaxation. A barrier on the curves is the least classical energy at which the two states meet, with the carrier at its band's edge. Tunnelling or a crossing off the line can make a real activation energy far lower, and a repulsive centre's field adds to it. Marcus's is (released − λ)²/4λ, for the mean relaxation energy λ, where the two are within twofold. A capture is inverted if it releases more than the final charge's relaxation energy. Light's energies are vertical ones, between the level and that band's edge. They're given where they lie in the gap and both charges keep the carrier on the defect, and don't show that it glows. A width is at half height, for a Gaussian. It takes one vibration along the line for all those in the cell, and so is narrower than they would give wherever soft and stiff ones both take part. A cross-section is for direct capture by many phonons alone, into one final structure, and is the coefficient over √(3kT/m), with the density-of-states mass. It leaves out capture through excited or hydrogen-like states, other vibrations, Auger capture and light, so a real one can be far larger. The carrier is taken to be in its band, though many oxides trap holes by themselves. A host's atom between the sites, with an empty site beside it, has sometimes just swung aside by about 1 Å, with its bonds whole. A small v is a vacancy.", "band_gap_eV": {"HSE06": 5.59, "DD-r²SCAN": 6.65, "HISS": 6.62, "r²SCAN": 4.91}, "level_above_valence_band_eV": {"HSE06": 2.59, "DD-r²SCAN": 3.1, "HISS": 3.04, "r²SCAN": 2.05}, "distance_between_the_minima_u½Å": {"HSE06": 1.48, "DD-r²SCAN": 1.5, "HISS": 1.62, "r²SCAN": 1.44}, "longest_move_of_an_atom_Å": {"HSE06": 0.14, "DD-r²SCAN": 0.14, "HISS": 0.19, "r²SCAN": 0.14}, "part_of_each_relaxation_energy_from_ions_beyond_the_cell_eV": 0.2, "states": [{"charge": 0, "net_spin_μB": 1, "structure_in_HSE06": "One Sc lies on a 4-fold site of Al, with 6 N at 2.03 to 2.78 Å. One N lies 0.71 Å from a 4-fold site of N, with 1 N at 1.34 Å, 2 Al at 1.81 to 2.03 Å and 1 Sc at 2.08 Å. Those two atoms are 2.08 Å apart. Of the host's other atoms, these have drawn apart: Al–N from 1.89 to 2.86 Å.", "relaxation_energy_eV": {"HSE06": 1.06, "DD-r²SCAN": 1.12, "HISS": 1.17, "r²SCAN": 0.97}, "phonon_energy_meV": {"HSE06": 60, "DD-r²SCAN": 60, "HISS": 55, "r²SCAN": 59}, "Huang_Rhys_factor": {"HSE06": 16.0, "DD-r²SCAN": 17.0, "HISS": 19.0, "r²SCAN": 15.0}}, {"charge": -1, "net_spin_μB": 0, "structure_in_HSE06": "One Sc lies on a 4-fold site of Al, with 5 N at 2.04 to 2.10 Å. One N lies 0.78 Å from a 4-fold site of N, with 1 N at 1.47 Å, 2 Al at 1.76 to 1.88 Å and 1 Sc at 2.04 Å. Those two atoms are 2.04 Å apart. Of the host's other atoms, these have drawn apart: Al–N from 1.89 to 2.89 Å.", "relaxation_energy_eV": {"HSE06": 1.1, "DD-r²SCAN": 1.17, "HISS": 1.25, "r²SCAN": 1.05}, "phonon_energy_meV": {"HSE06": 59, "DD-r²SCAN": 61, "HISS": 62, "r²SCAN": 58}, "Huang_Rhys_factor": {"HSE06": 17.0, "DD-r²SCAN": 18.0, "HISS": 19.0, "r²SCAN": 16.0}}], "electron_capture": {"reaction": "Sc_Al–N_i(0) + e⁻ → Sc_Al–N_i(-1)", "centre": "neutral", "energy_released_eV": {"HSE06": 3.01, "DD-r²SCAN": 3.54, "HISS": 3.57, "r²SCAN": 2.86}, "Marcus's_barrier_eV": {"HSE06": 0.86, "DD-r²SCAN": 1.25, "HISS": 1.15, "r²SCAN": 0.85}, "emitted_light_eV": {"HSE06": 1.91, "DD-r²SCAN": 2.37, "HISS": 2.32, "r²SCAN": 1.81}, "its_width_at_0_K_eV": {"HSE06": 0.65, "DD-r²SCAN": 0.67, "HISS": 0.66, "r²SCAN": 0.63}, "absorbed_light_that_frees_the_carrier_eV": {"HSE06": 4.07, "DD-r²SCAN": 4.67, "HISS": 4.75, "r²SCAN": 3.83}, "direct_multiphonon_cross_section_at_300_K_cm²": {"HSE06": 5.3e-23, "DD-r²SCAN": "under 1e-24", "HISS": "under 1e-24", "r²SCAN": 1.3e-22}, "in_HSE06": {"coupling_eV_per_u½Å": 0.006, "coupling_taken_at": "Sc_Al–N_i(-1)", "Sommerfeld_factor_at_300_K": 1.0, "coefficient_at_300_K_cm³_per_s": 1.1e-15, "cross_section_cm²": {"150 K": 2.7e-23, "450 K": 2e-22}, "its_activation_energy_near_300_K_eV": 0.06}}, "hole_capture": {"reaction": "Sc_Al–N_i(-1) + h⁺ → Sc_Al–N_i(0)", "centre": "attractive", "energy_released_eV": {"HSE06": 2.59, "DD-r²SCAN": 3.1, "HISS": 3.04, "r²SCAN": 2.05}, "barrier_rests_on_an_extended_curve_in": "HSE06, DD-r²SCAN, HISS and r²SCAN", "Marcus's_barrier_eV": {"HSE06": 0.53, "DD-r²SCAN": 0.83, "HISS": 0.69, "r²SCAN": 0.27}, "emitted_light_eV": {"HSE06": 1.53, "DD-r²SCAN": 1.98, "HISS": 1.87, "r²SCAN": 1.08}, "its_width_at_0_K_eV": {"HSE06": 0.61, "DD-r²SCAN": 0.62, "HISS": 0.63, "r²SCAN": 0.57}, "absorbed_light_that_frees_the_carrier_eV": {"HSE06": 3.69, "DD-r²SCAN": 4.28, "HISS": 4.3, "r²SCAN": 3.1}, "doubts_on_the_cross_section": "The coupling along the line is very weak, as it is where symmetry forbids it, so other vibrations, or a band just past the edge, may carry the capture. An attractive centre often captures much faster through its hydrogen-like states.", "direct_multiphonon_cross_section_at_300_K_cm²": {"HSE06": 8.5e-22, "DD-r²SCAN": 2.4e-24, "HISS": 1.5e-23, "r²SCAN": 7.7e-20}, "its_range_among_the_hybrids_in_decades": 2.5, "in_HSE06": {"coupling_eV_per_u½Å": 0.0009, "coupling_taken_at": "Sc_Al–N_i(0)", "Sommerfeld_factor_at_300_K": 16.0, "coefficient_at_300_K_cm³_per_s": 7.9e-15, "cross_section_cm²": {"150 K": 8e-22, "450 K": 1.8e-21}, "its_activation_energy_near_300_K_eV": 0.03}}, "agreement_between_methods": {"the_level_lies": {"in the gap's lower half": "HSE06, DD-r²SCAN, HISS and r²SCAN"}, "the_lower_barrier_on_the_curves_is": {"the hole's": "HSE06, DD-r²SCAN, HISS and r²SCAN"}, "the_electron's_capture_is": {"inverted": "HSE06, DD-r²SCAN, HISS and r²SCAN"}, "the_hole's_capture_is": {"inverted": "HSE06, DD-r²SCAN, HISS and r²SCAN"}, "range_of_λ_among_the_hybrids_as_percent_of_its_mean": 12}, "atoms_in_HSE06": {"orbital_that_takes_the_carrier": "By Löwdin's projections at x = 0.5 and one k-point, which can make like atoms differ, it has 37% on N1 (mostly p) and 36% on N2 (mostly p), and 1% on the half of the atoms that is furthest from the defect.", "bonds_and_near_distances_that_change_most_Å_from_0_to_-1": ["N7–Sc1 2.782 → 2.947", "N1–Al2 2.031 → 1.882", "Al2–N2 2.007 → 1.878", "N1–N2 1.338 → 1.465", "Al3–N2 1.816 → 1.763", "Al2–N8 1.880 → 1.932"], "columns": "atom | place at x = 0, in Å from the defect's middle | move to x = 1, in Å | moments at x = 0 and 1, in μB | Bader charges likewise", "nearest_atoms": ["Sc1 | -0.23 0.26 -0.98 | -0.01 -0.01 0.14 | 0.01 0.00 | 1.90 1.90", "N1 | 0.23 -0.26 0.98 | 0.10 -0.02 0.07 | 0.37 0.00 | -1.18 -1.53", "N2 | -0.42 0.91 0.99 | 0.02 0.09 0.07 | 0.35 0.00 | -1.20 -1.53", "Al1 | -0.18 -1.82 1.80 | -0.02 0.03 -0.03 | 0.04 0.00 | 2.48 2.48", "Al2 | 1.41 1.21 1.74 | -0.06 -0.04 -0.05 | 0.04 0.00 | 2.49 2.51", "N3 | 1.49 1.25 -1.44 | -0.01 -0.01 0.01 | 0.00 0.00 | -2.34 -2.35", "N4 | -1.99 1.25 -1.45 | 0.00 -0.01 0.01 | 0.01 0.00 | -2.35 -2.37", "N5 | -0.25 -1.77 -1.45 | -0.01 0.00 0.01 | 0.01 0.00 | -2.36 -2.38", "N6 | 2.91 0.25 1.14 | 0.06 0.02 0.00 | 0.03 0.00 | -2.46 -2.48", "N7 | -0.25 0.24 -3.76 | 0.00 0.00 -0.03 | 0.00 0.00 | -2.47 -2.48", "Al3 | -1.99 1.34 1.80 | 0.01 -0.03 -0.03 | 0.04 0.00 | 2.48 2.48", "N8 | 1.34 2.99 1.14 | 0.05 0.03 0.00 | 0.03 0.00 | -2.46 -2.48"]}, "curves_in_HSE06": {"columns": "x | Q in u½Å | the cell's energy in eV above its own minimum, of Sc_Al–N_i(0) | of Sc_Al–N_i(-1). Brackets mark a point that the curve leaves out, as one charge's electrons are changing their state there or before it, and a dash one that wasn't obtained.", "points": ["-1.57 | -2.31 | 2.619 | 6.122", "-1.17 | -1.73 | 1.415 | 4.346", "-0.79 | -1.16 | 0.612 | 2.906", "-0.39 | -0.58 | 0.149 | 1.757", "0.00 | 0.00 | 0.000 | 0.901", "0.25 | 0.37 | 0.057 | 0.505", "0.50 | 0.74 | 0.224 | 0.224", "0.75 | 1.11 | 0.494 | 0.056", "1.00 | 1.48 | 0.859 | 0.000", "1.40 | 2.06 | 1.598 | 0.140", "1.82 | 2.68 | (2.560) | 0.601", "2.25 | 3.32 | – | 1.402", "2.69 | 3.98 | – | 2.602"]}, "host_crystal": {"primitive_cell_Å": ["3.1071 0.0000 0.0000", "-1.5536 2.6908 0.0000", "0.0000 0.0000 4.9789"], "supercell_matrix": [[-4, 0, 0], [1, -2, 2], [2, 5, 0]], "nearest_image_Å": 12.4, "means_over_directions_in_r²SCAN": {"optical_permittivity": 4.24, "static_permittivity": 8.23, "mean_longitudinal_optical_phonon_meV": 113}, "masses_of_one_band_and_valley_in_HSE06": {"electron": {"density_of_states": 0.3, "harmonic_mean": 0.3}, "hole": {"density_of_states": 1.6, "harmonic_mean": 0.64}}}, "run_times": ["HSE06 relaxation and search for lower electronic states in our DFT code, 3 runs (161 atoms): 15 to 28 s each on one H100.", "HSE06 in our DFT code: both charges' relaxations, the points of both curves, and the searches for lower electronic states (161 atoms): 125 s on one H100.", "HSE06 relaxation of the perfect supercell, and band edges in the primitive cell, in our DFT code (160 atoms): 16 s on one H200.", "HSE06 electron–phonon couplings with the band edges in our DFT code (161 atoms): 90 s on one H100.", "DD-r²SCAN in our DFT code: both charges' relaxations, the points of both curves, and the searches for lower electronic states (161 atoms): 153 s on one H100.", "DD-r²SCAN relaxation of the perfect supercell, and band edges in the primitive cell, in our DFT code (160 atoms): 17 s on one H200.", "HISS in our DFT code: both charges' relaxations, the points of both curves, and the searches for lower electronic states (161 atoms): 272 s on one H100.", "HISS relaxation of the perfect supercell, and band edges in the primitive cell, in our DFT code (160 atoms): 34 s on one H200.", "r²SCAN in our DFT code: both charges' relaxations, the points of both curves, and the searches for lower electronic states (161 atoms): 407 s on 32 vCPUs (Intel Xeon 6975P-C).", "r²SCAN relaxation of the perfect supercell, and band edges in the primitive cell, in our DFT code (160 atoms): 12 s on one H200."]}